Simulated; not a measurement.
{"formula": "Sr2Pt3AgZn4", "space_group": "P-4m2", "property": "orbital make-up of the electronic states", "method": {"name": "r²SCAN, with Löwdin's projections of the states", "program": "our DFT code", "known_error": "In our tests on 61 crystals, our DFT code and VASP agreed within 0.05 eV on a centre and 1 point on a share nine times in ten, but another choice of orbitals often changes a share by 10 to 60% of itself, and typically moves a centre by 0.1 eV, or by 0.3 for an early metal's d and 0.7 for a metal's p."}, "notes": ["Our DFT code projects the states on free atoms' orbitals, made orthogonal by Löwdin's method, and our own script averages over energy, so counts and shares are approximate.", "A shell's centre is the mean energy of the middle 80% of its filled states, over all its element's atoms, and its marks are the means around their 10% and 90% points. Its count includes its share of the bonds, so a formally empty shell has one too.", "In our tests against measurement (in arXiv:1505.05245 and arXiv:2007.11150), r²SCAN put the d states of Zn and Cd 1.6 to 3.2 eV too high.", "Energies are from the Fermi level, and states are counted down to −12 eV, or −17 for Zn 3d. A shell may have gaps between its marks, so its centre is a mean and needn't be a level. Weight in a distant band can pull a mark far out, and the centre too.", "Densities of states are of both spins, and are converged to about 5%, except beside narrow peaks and in dips. Those at the Fermi level are averaged over about 0.1 eV, so beside a steep edge they take in its tail.", "The empty d shell of Sr is projected on for the shares, and not for the counts.", "The d shell of Sr is wide enough to take in part of the neighbours' states, so its weight at the Fermi level can be too high.", "These states are calculated without spin–orbit coupling, which would split Pt 5d."], "caution": "Some of these results are doubtful; see the notes after them.", "values": {"filled_shells": {"Pt 5d": {"electrons_per_atom": 9.5, "centre_eV": -3.09, "lower_mark_eV": -4.9, "upper_mark_eV": -2.2}, "Ag 4d": {"electrons_per_atom": 9.9, "centre_eV": -5.35, "lower_mark_eV": -6.7, "upper_mark_eV": -4.1}, "Zn 3d": {"electrons_per_atom": 10.0, "centre_eV": -7.39, "lower_mark_eV": -7.6, "upper_mark_eV": -6.8}}, "states_at_the_fermi_level_per_eV_per_atom": 0.34, "mean_states_per_eV_per_atom_in_ranges_from_the_fermi_level": {"−1.5 to 0 eV": 0.29, "−0.3 to 0 eV": 0.32, "0 to 0.3 eV": 0.37, "0 to 1.5 eV": 0.47}, "shares_at_the_fermi_level_percent": {"Sr 4d": 23, "Pt 5d": 16, "Ag 4d": 1, "Zn 3d": 1, "the rest": 59}, "states_at_the_fermi_level_per_eV_per_atom_of_its_element": {"Sr 4d": 0.39, "Pt 5d": 0.18, "Ag 4d": 0.043, "Zn 3d": 0.008}}, "structure": {"cell": {"a": 4.351, "c": 10.504}, "sites": [["Sr", "2g", 0, 0.5, 0.2536], ["Pt", "1a", 0, 0, 0], ["Pt", "2g", 0, 0.5, 0.6293], ["Ag", "1b", 0.5, 0.5, 0], ["Zn", "1c", 0.5, 0.5, 0.5], ["Zn", "1d", 0, 0, 0.5], ["Zn", "2g", 0, 0.5, 0.8679]], "relaxed_in": "r²SCAN", "starting_structure": "a calculated one from the Alexandria database"}, "ground_state": {"method": "r²SCAN", "program": "our DFT code", "energy_above_hull_meV_per_atom": 8, "magnetic_order": "none"}, "notes_on_the_results": {"notes": ["Within 1.5 eV of the Fermi level the density of states, per eV and atom and averaged over about 0.1 eV, is highest (0.56) at +1.20 eV. Within 1.5 eV of the Fermi level it is lowest (0.23) at −0.50 eV.", "The rest of the states lies in shells that aren't named, such as most elements' outer s, or in no orbital, as between the atoms. At the Fermi level it is so large that the named shells are a poor description. Most metals' empty p shells aren't projected on, so their neighbours' counts and shares take in part of that weight."]}, "run_times": {"this_property": ["Our DFT code, r²SCAN single point with density of states, 2 runs (10 atoms, 256 k-points, 1,575-point k-mesh for the density of states): 32 to 33 s each on 16 vCPUs (AMD EPYC).", "Of these, the runs added for the analysis of the shells (methods run: r²SCAN) used 8.5 vCPU-minutes.", "Of these, the runs added for the analysis of the Fermi level (methods run: r²SCAN) used 8.8 vCPU-minutes.", "A calculation may also rest on runs that weren't added for it."]}}